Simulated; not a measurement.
{"formula": "La6AgAl", "space_group": "I4/mmm", "property": "plasma frequency and Fermi velocity", "method": {"name": "r²SCAN", "program": "The DFT code and BoltzTraP2 26.3.1", "known_error": "In our tests on 28 metals, its plasma frequencies missed the measured ones by 13% in the median and were mostly too high, most of all in the magnets Fe and FeSn, at 1.7 and 2.6 times the measured."}, "notes": ["BoltzTraP2 interpolated the bands from 525 irreducible k-points. The sums over the Fermi surface are at 300 K, without spin–orbit coupling. The plasma frequency is Drude's, unscreened. All electrons are taken to have one mean free path λ, which isn't calculated. Correlations that make electrons heavier are left out."], "structure": {"cell": {"a": 5.629, "c": 15.981}, "sites": [["La", "4e", 0, 0, 0.2795], ["La", "8g", 0, 0.5, 0.1082], ["Ag", "2a", 0, 0, 0], ["Al", "2b", 0, 0, 0.5]], "relaxed_in": "r²SCAN", "starting_structure": "a calculated one from the Alexandria database"}, "values": {"plasma_frequency_eV": 2.97, "rms_fermi_velocity_1e5_m_per_s": 3.37, "resistivity_times_mean_free_path_1e-16_ohm_m2": 20.1, "lowest_plasma_frequency_eV": 2.77, "highest_plasma_frequency_eV": 3.07, "resistivity_times_mean_free_path_along_best_axis_1e-16_ohm_m2": 18.3, "resistivity_times_mean_free_path_along_worst_axis_1e-16_ohm_m2": 24.7}, "ground_state": {"method": "r²SCAN", "program": "dft", "energy_above_hull_meV_per_atom": 40, "magnetic_order": "none"}, "notes_on_the_results": {"notes": ["The plasma frequency is 3.07 eV in the ab plane and 2.77 along c, with a root mean square of 2.97. On their own k-mesh, these sums have 0.95 states per eV and atom at the Fermi level.", "The resistivity times λ is 18.3 × 10⁻¹⁶ Ω m² in the ab plane and 24.7 along c, with a harmonic mean of 20.1."]}, "run_times": {"this_property": ["r²SCAN single point with band energies, 2 runs (8 atoms, 200 k-points): 17 s (bands at 34 k-points) and 30 s (bands at 89 k-points) on 4 vCPUs (AMD EPYC).", "r²SCAN single point with band energies, 5 runs (8 atoms, 200 k-points): from 12 s (bands at 187 k-points) to 23 s (bands at 525 k-points) on 16 vCPUs (AMD EPYC), summing to 91 s.", "BoltzTraP2, band interpolation and Boltzmann transport, 4 runs (8 atoms): from 2 s (6 bands, 34 irreducible k-points) to 3 s (7 bands, 525 irreducible k-points) on 4 vCPUs (Intel Xeon), summing to 10 s.", "Together these used 28 vCPU-minutes."]}}